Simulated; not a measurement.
{"formula": "HgV4O10", "space_group": "C2/m", "property": "magnetic moments under pressure", "method": {"name": "r²SCAN+U (U = 1 eV on V), from cells of slightly less and more volume with the shape and atoms relaxed, at 0 K", "program": "dft", "known_error": "In our tests of r²SCAN on three strongly magnetic metals, the net moment's fall with pressure was within 12% of the measured one in two of them, but three times too small in YFe₂, and in 29 crystals whose d ln m/d ln V was 1 or more, another meta-GGA found no magnetic order in half, and typically differed by a factor of two in the rest."}, "notes": ["The values leave out spin–orbit coupling.", "The remaining notes are on the crystal's structure and ground state.", "r²SCAN+U can choose the wrong magnetic order, or give one to a crystal that really has none.", "A U can give moments to a compound with one d electron that really has none, as it does the metal SrVO₃, and VO₂, whose ions really pair."], "caution": "The crystal's structure or ground state is in some doubt; see the notes after the results.", "structure": {"cell": {"a": 22.547, "b": 3.608, "c": 9.617, "beta": 92.05}, "sites": [["Hg", "4i", 0.0182, 0, 0.1262], ["V", "4i", 0.105, 0, 0.441], ["V", "4i", 0.2428, 0, 0.2693], ["V", "4i", 0.3124, 0, 0.9646], ["V", "4i", 0.3789, 0, 0.3007], ["O", "4i", 0.0433, 0, 0.3411], ["O", "4i", 0.1265, 0, 0.6456], ["O", "4i", 0.1619, 0, 0.3385], ["O", "4i", 0.2103, 0, 0.04], ["O", "4i", 0.2701, 0, 0.7808], ["O", "4i", 0.2808, 0, 0.4115], ["O", "4i", 0.3199, 0, 0.1672], ["O", "4i", 0.3805, 0, 0.926], ["O", "4i", 0.4002, 0, 0.5006], ["O", "4i", 0.4381, 0, 0.215]], "relaxed_in": "r²SCAN+U (U = 1 eV on V)", "starting_structure": "a calculated one from the Materials Project"}, "values": {"log_moment_slope_with_log_volume": 0.19, "hydrostatic_bulk_modulus_GPa": 49.9}, "ground_state": {"method": "r²SCAN+U", "program": "dft", "energy_above_hull_meV_per_atom": 3, "magnetic_order": "ferromagnetic", "kind_of_order_is_decided_in_this_method": false}, "notes_on_the_results": {"notes": ["With 2% less and more volume (steps of 0.02 in ln V), and the shape and atoms relaxed, in the same magnetic order, the pressure changes by +1.05 and −0.94 GPa, which is a bulk modulus of 49.9 GPa. Each 1% of volume changes a by 0.76%, b by 0.04% and c by 0.21%, and the angles too.", "The integral of the spin density's size, which is 0.12 μB per atom, changes by −0.45% when squeezed and by +0.30% when stretched, so d ln m/d ln V is 0.19. The net moment doesn't change.", "The remaining notes are on the crystal's structure and ground state.", "The magnetic order is undecided, since the lowest states are too close to rank with confidence.", "The ground state's Fermi level lies about 0.8 eV above a gap of about 0.7 eV, with 2 electrons between them for every 30 atoms.", "The crystal comes out as a metal with its U, which suits insulators: a U favours moments, and an order of charges or orbitals that would open a gap can be missed."]}, "run_times": {"this_property": ["r²SCAN+U relaxation in a fixed cell, 7 runs (30 atoms, 270 k-points, spin-polarised): from 2.6 min (5 steps) to 8.9 min (8 steps) on 16 vCPUs, summing to 35 min."]}}